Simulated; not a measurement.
{"film": "amorphous InGaZnO₄ of low density (5.24 g/cm³)", "defect": "one H in an oxygen vacancy", "method": "Plane-wave PAW DFT in VASP 6.6.1, with the potentials In_d, Ga_d_GW, Zn, O and H, at 450 eV, in a periodic amorphous cell of about 72 metal atoms, made self-consistent at the one k-point (¼, ¼, ¼). Each run begins with a rough one in PBEsol, which in a charged cell gives a BRMIX warning, as it starts from neutral atoms. Every run is a single point at a structure that r²SCAN relaxed in our DFT code, in a cell that a learned potential had quenched. A defect's structure is a minimum from a search about one site. It needn't be the lowest there, nor its charge the stable one. The cell has one defect for about 100 O, and a uniform background cancels any charge. Its O are matched to the perfect film's by the least movement, which also names any vacant site, and a distance from the defect is from the nearest of that site and its H. r²SCAN and LAK are meta-GGAs, and HSE06 is a screened hybrid. A quadrupole coupling, as NMR sees it, is C_Q = eQV_zz/h, where V_zz is the largest principal value in size of the electric field gradient at the nucleus, with the atoms at rest and no spin. η is that tensor's asymmetry, from 0 to 1, and near 1 the sign of C_Q means little. Q is 2.85783 for ²H, −25.58 for ¹⁷O, 772 for ¹¹⁵In, 107 for ⁷¹Ga and 122 for ⁶⁷Zn, in mb (Pyykkö, Mol. Phys. 116, 1328, 2018), the last good to 8%. The cores are frozen, so their polarisation is left out. The atoms described are any H, any hydroxyl's O, the nearest metal to any H on metal and, where electrons are trapped, the nearby metal or pair of metals whose spheres gain most s electrons in r²SCAN. Beside an H, those must also match the metals that hold the electrons in our DFT code. If that leaves no O or no metal, the most changed one is added, which is that within 4 Å whose 1s level the defect moves most, up or down. In, Ga and Zn count as bonded to O within 2.65, 2.35 and 2.5 Å, and to H within 2.45, 2.2 and 2.25, and H to O within 1.3.", "film's_making": "The film is modelled by 8 cubic, periodic and stoichiometric cells of 168 atoms, with no surface and no hydrogen of their own. A learned potential cooled each from a melt, at 10 K/ps from 1,900 to 700 K, in a swollen box that it then released, which left it less dense, with wider voids. r²SCAN relaxed the cells to zero pressure, though a cube keeps a shear stress of about 1 GPa, and aged them: it put a vacancy (neutral, and +2) or a proton at each O, or a hydride beside each metal atom, relaxed, undid that and relaxed again, and kept any form that was over 0.04 eV lower with no O–O or metal–metal bond. A wider search can still find lower ones. A sputtered or ALD film isn't made so, and its structure may differ.", "known_errors": "Against PySCF's r²SCAN with all electrons in 11 small molecules, the gradients at In, Ga and Zn were on average 10 to 12% too small with the usual potentials, and 2 to 4% with semicore ones, which free the next s and p shells. With either they were about 4% too small at O, and 3% too large at H. In four cells of amorphous InGaZnO₄, semicore potentials raised In's by 10%, Ga's by 9% and Zn's by 4%. No value here is corrected for that. In five defects' cells with the usual potentials, a cutoff of 600 eV or four k-points moved an element's in r²SCAN by under 1% on average. No larger cell was tried, and no second code has repeated a film.", "lab_check": "Against seven measured couplings of Zn, Ga and O in crystalline oxides and hydroxides, r²SCAN's median miss was 20%, which misses our bar of 15%, LAK's 20% and HSE06's 18%. r²SCAN's were 20 to 26% too small at three Ga, 43% at the one Zn, and up to 17% too large at three O. With semicore potentials, which we tried afterwards, its median miss was 18%. We found none at In or H, or in a film.", "series": "Quadrupole couplings: single H atoms in oxygen vacancies in amorphous InGaZnO₄ of low density (5.24 g/cm³)", "cell": {"name": "cell 7, site 102", "atoms_with_no_defect": "In24 Ga24 Zn24 O96", "side_Å": 13.43, "film's_density_g/cm³": 5.24}, "charge": "−1", "hydrogen_is": "H on metal", "metals_about_the_vacant_site_in_the_perfect_film": "In2GaZn", "atoms_within_4_Å_of_the_defect_or_described_below,_by_their_numbers_in_this_cell,_xyz_in_Å": "the vacant site: -0.29 0.55 -1.29; H 167: 0.00 0.00 0.00; Ga 29: -0.38 1.49 0.41; Zn 49: 0.00 -1.23 -1.46; In 1: -1.64 0.46 -2.78; O 106: 0.89 2.53 -0.51; In 19: 1.74 1.71 -2.31; O 164: 0.03 1.45 2.21; O 138: 1.68 -0.37 -2.86; O 107: -1.43 -2.25 -0.68; O 158: -2.02 2.30 0.25; O 78: -1.64 2.61 -2.97; O 80: 1.56 -2.46 -1.16; O 101: 0.49 -2.98 1.48; O 83: -3.56 -0.20 -2.14; O 99: 1.13 1.84 -4.31; In 8: 2.02 1.62 2.49; Ga 40: -1.24 -3.31 0.81; In 12: -3.42 -1.48 -0.41; O 126: 3.16 -0.05 2.12; O 109: -1.41 -0.07 -4.88; In 13: 0.87 -0.18 -4.89; Ga 26: 2.88 -1.59 -2.12; Zn 64: -0.28 3.27 -4.15", "about_this_form": ["A wider search in r²SCAN has since found a lower form at this site and charge.", "In r²SCAN this form's highest filled level lies over the conduction edge or within 0.3 eV of it, so in a larger cell the band may take its electrons.", "Its H is bonded as at charge +1, and metals nearby trap the two further electrons. Except in Ga-rich films with no In, such forms nearly always lie over their site's form at +1 in HSE06, even with the Fermi level at the conduction edge."], "nuclei": [{"nucleus": "²H of atom 167", "is": "an H on metal", "neighbours_(and_how_many_O_each_metal_has)": "Ga at 1.59 Å (3 O), Zn at 1.91 Å (3 O); nearest O at 2.64 and 2.73 Å", "C_Q_MHz": {"r²SCAN": 0.082, "LAK": 0.086, "HSE06": 0.084}, "η": {"r²SCAN": 0.04, "LAK": 0.04, "HSE06": 0.04}}, {"nucleus": "¹⁷O of atom 109", "is": "the most changed O within 4 Å", "neighbours_(and_how_many_O_each_metal_has)": "Zn at 2.08 Å (4 O), In at 2.16 Å (5 O), In at 2.17 Å (3 O), In at 2.28 Å (6 O)", "from_the_defect_Å": 3.81, "in_the_perfect_film": "In at 2.11 Å (4 O), Zn at 2.17 Å (4 O), In at 2.25 Å (5 O), In at 2.29 Å (6 O)", "moved_from_there_Å": 0.19, "in_the_perfect_film_in_r²SCAN": {"C_Q_MHz": 3.1, "η": 0.97}, "C_Q_MHz": {"r²SCAN": -2.61, "LAK": -2.39, "HSE06": -2.69}, "η": {"r²SCAN": 0.81, "LAK": 0.75, "HSE06": 0.88}}, {"nucleus": "⁷¹Ga of atom 29", "is": "the nearest metal to an H on metal", "neighbours": "O at 1.83, 1.84 and 1.89 Å; H at 1.59 Å; nearest metal Zn at 3.09 Å", "from_the_defect_Å": 1.59, "in_the_perfect_film": "O at 1.82, 1.84, 1.87 and 1.89 Å; nearest metal Zn at 3.11 Å", "moved_from_there_Å": 0.33, "in_the_perfect_film_in_r²SCAN": {"C_Q_MHz": 19.3, "η": 0.15}, "C_Q_MHz": {"r²SCAN": -15.8, "LAK": -15.6, "HSE06": -16.4}, "η": {"r²SCAN": 0.89, "LAK": 0.89, "HSE06": 0.89}}, {"nucleus": "¹¹⁵In of atom 1", "is": "a metal with a share of the trapped electrons", "neighbours": "O at 2.13, 2.15 and 2.17 Å; nearest metal Zn at 2.71 Å", "from_the_defect_Å": 2.02, "in_the_perfect_film": "O at 1.97, 2.05, 2.11 and 2.21 Å; nearest metal Ga at 3.30 Å", "moved_from_there_Å": 0.39, "s_electrons_gained_in_r²SCAN": 0.17, "in_the_perfect_film_in_r²SCAN": {"C_Q_MHz": -350, "η": 0.99}, "C_Q_MHz": {"r²SCAN": -174, "LAK": -188, "HSE06": -193}, "η": {"r²SCAN": 0.83, "LAK": 0.74, "HSE06": 0.78}}], "other_atoms_within_4_Å": {"columns": "the atom (and its neighbours), its distance from the defect in Å, C_Q in MHz in the perfect film in r²SCAN, the same here in r²SCAN, LAK and HSE06, and η here in r²SCAN", "rows": ["Zn 49 (3 O and 1 H, was 4 O) 1.82 49.7 28.2 28.9 29.3 0.09", "O 106 (InGa2) 2.43 3.16 4.38 4.10 4.60 0.37", "In 19 (5 O, was 6 O) 2.55 -213 -242 -239 -255 0.46", "O 164 (InGaZn) 2.64 4.85 5.35 4.90 5.56 0.28", "O 138 (In2GaZn) 2.68 2.85 3.00 2.84 3.35 0.38", "O 107 (InGaZn) 2.75 3.87 4.57 4.13 4.71 0.48", "O 158 (InGaZn) 2.90 5.24 5.24 5.01 5.39 0.36", "O 78 (InGaZn) 2.98 4.84 4.78 4.34 5.02 0.75", "O 80 (Ga2Zn) 3.14 4.74 4.94 4.53 5.13 0.39", "O 101 (InGa2) 3.36 5.72 5.96 5.59 6.12 0.04", "O 83 (In3Zn, was In2Zn) 3.46 -4.89 2.25 2.08 2.38 0.12", "O 99 (In2Zn2) 3.57 1.70 1.02 0.97 1.09 0.78", "In 8 (4 O) 3.59 286 278 275 293 0.53", "Ga 40 (4 O) 3.62 34.3 32.6 32.4 33.5 0.39", "In 12 (5 O) 3.74 203 205 204 219 0.86", "O 126 (In2Zn) 3.81 5.17 5.02 4.62 5.27 0.88", "In 13 (6 O) 3.85 181 -173 -172 -181 0.88", "Ga 26 (4 O) 3.91 -9.1 -11.6 -11.6 -12.4 0.70", "Zn 64 (5 O) 3.95 9.4 8.8 8.9 8.8 0.38"]}, "run_times": ["r²SCAN ground state, with core levels and field gradients, in VASP, 2 runs (168 atoms): 525 to 938 s each on 16 vCPUs (AMD EPYC).", "LAK ground state, with core levels and field gradients, in VASP (168 atoms): 622 s on 16 vCPUs (AMD EPYC).", "HSE06 ground state, with core levels and field gradients, in VASP (168 atoms): 3,116 s on 16 vCPUs (Intel Xeon)."]}